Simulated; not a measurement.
{"formula": "KNa3Br4", "space_group": "Cmmm", "property": "effective masses", "method": {"name": "r²SCAN+rVV10 without spin–orbit coupling or phonons, as the bare bands' conductivity masses, averaged over each edge's carriers at 300 K", "program": "The DFT code and BoltzTraP2 26.3.1", "known_error": "In our tests against HSE06 with spin–orbit coupling, r²SCAN's mean masses were 8% off for the electrons of 12 semiconductors and 13% off for the holes of nine, which were mostly too light."}, "notes": ["A carrier's mass is the harmonic mean over directions.", "The distance to the next band is the least at one k-point, among the states within 0.1 eV of the edge.", "The remaining notes are on the crystal's structure and ground state.", "The gap of a halide in r²SCAN+rVV10 is typically 25 to 35% too narrow, by our tests."], "structure": {"cell": {"a": 8.62, "b": 12.148, "c": 4.278}, "sites": [["K", "2a", 0, 0, 0], ["Na", "2b", 0.5, 0, 0], ["Na", "4f", 0.25, 0.25, 0.5], ["Br", "4h", 0.2684, 0, 0.5], ["Br", "4i", 0, 0.259, 0]], "relaxed_in": "r²SCAN+rVV10", "starting_structure": "a calculated one from the Alexandria database"}, "values": {"electron_mass_mₑ": 0.35, "electron_density_of_states_mass_mₑ": 0.35, "effective_density_of_conduction_states_at_300_K_per_cm3": 5.1e+18, "conduction_bottom_at": "Γ", "distance_to_the_next_conduction_band_eV": 1.78, "hole_mass_mₑ": 2.9, "hole_masses_by_direction_mₑ": {"along a": 2.8, "along c": 3.0, "along b": 3.0}, "hole_density_of_states_mass_mₑ": 4.7, "effective_density_of_valence_states_at_300_K_per_cm3": 2.6e+20, "valence_top_at": "Γ", "distance_to_the_next_valence_band_eV": 0.0}, "ground_state": {"method": "r²SCAN+rVV10", "program": "dft", "energy_above_hull_meV_per_atom": 19, "magnetic_order": "none"}, "run_times": {"this_property": ["r²SCAN+rVV10 single point with band energies, 2 runs (8 atoms, 54 k-points): 7 s (bands at 33 k-points) and 8 s (bands at 48 k-points) on 4 vCPUs (Intel Xeon).", "r²SCAN+rVV10 single point with band energies, 4 runs (8 atoms, 54 k-points): from 8 s (bands at 141 k-points) to 15 s (bands at 320 k-points) on 16 vCPUs (Intel Xeon), summing to 41 s.", "BoltzTraP2, band interpolation and Boltzmann transport (8 atoms, 8 bands, 379 irreducible k-points): 17 s on 4 vCPUs (Intel Xeon).", "Together these used 13 vCPU-minutes."]}}